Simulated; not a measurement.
{"formula": "Ce2WN4", "space_group": "I4/mmm", "property": "orbital make-up of the electronic states", "method": {"name": "r²SCAN, with Löwdin's projections of the states", "program": "our DFT code", "known_error": "In our tests on 61 crystals, our DFT code and VASP agreed within 0.05 eV on a centre and 1 point on a share nine times in ten, but another choice of orbitals often changes a share by 10 to 60% of itself, and typically moves a centre by 0.1 eV, or by 0.3 for an early metal's d and 0.7 for a metal's p."}, "notes": ["Our DFT code projects the states on free atoms' orbitals, made orthogonal by Löwdin's method, and our own script averages over energy, so counts and shares are approximate.", "A shell's centre is the mean energy of the middle 80% of its filled states, over all its element's atoms, and its marks are the means around their 10% and 90% points. Its count includes its share of the bonds, so a formally empty shell has one too.", "What a shell has below the lowest energy that is counted, as in the 2s bands of N, O and F, is left out, so its count can be short.", "Energies are from the Fermi level, and states are counted down to −12 eV. A shell may have gaps between its marks, so its centre is a mean and needn't be a level. Weight in a distant band can pull a mark far out, and the centre too.", "Densities of states are of both spins, and are converged to about 5%, except beside narrow peaks and in dips. Those at the Fermi level are averaged over about 0.1 eV, so beside a steep edge they take in its tail.", "The rest of the states lies in shells that aren't named, such as most elements' outer s, or in no orbital, as between the atoms. Most metals' empty p shells aren't projected on, so their neighbours' counts and shares take in part of that weight.", "The d shell of Ce is wide enough to take in part of the neighbours' states, so its weight in the filled states and at the Fermi level can be too high.", "These states are calculated without spin–orbit coupling, which would split Ce 4f and W 5d.", "The remaining notes are on the crystal's structure and ground state.", "r²SCAN leaves the 4f electron of trivalent Ce at the Fermi level, which can make an insulator a metal. A partly filled 4f shell has several states in r²SCAN, and a calculation can end in one that is up to 0.1 eV per atom above the lowest.", "r²SCAN can give a metal moments that are too large, or that the real one lacks, and can choose the wrong order."], "structure": {"cell": {"a": 3.942, "c": 12.341}, "sites": [["Ce", "4e", 0, 0, 0.3544], ["W", "2a", 0, 0, 0], ["N", "4c", 0, 0.5, 0], ["N", "4e", 0, 0, 0.1707]], "relaxed_in": "r²SCAN", "starting_structure": "a calculated one from the Alexandria database"}, "values": {"filled_shells": {"Ce 5d": {"electrons_per_atom": 1.4, "centre_eV": -3.63, "lower_mark_eV": -5.7, "upper_mark_eV": -1.7}, "Ce 4f": {"electrons_per_atom": 1.1, "centre_eV": -0.83, "lower_mark_eV": -3.3, "upper_mark_eV": 0.0}, "W 5d": {"electrons_per_atom": 3.4, "centre_eV": -4.94, "lower_mark_eV": -6.9, "upper_mark_eV": -1.4}, "N 2p": {"electrons_per_atom": 4.0, "centre_eV": -3.52, "lower_mark_eV": -6.1, "upper_mark_eV": -1.6}}, "states_at_the_fermi_level_per_eV_per_atom": 0.54, "mean_states_per_eV_per_atom_in_ranges_from_the_fermi_level": {"−1.5 to 0 eV": 0.28, "−0.3 to 0 eV": 0.84, "0 to 0.3 eV": 0.27, "0 to 1.5 eV": 1.89}, "shares_at_the_fermi_level_percent": {"Ce 4f": 79, "W 5d": 9, "N 2p": 7, "Ce 5d": 4, "the rest": 1}, "states_at_the_fermi_level_per_eV_per_atom_of_its_element": {"Ce 5d": 0.077, "Ce 4f": 1.51, "W 5d": 0.33, "N 2p": 0.068}}, "ground_state": {"method": "r²SCAN", "program": "our DFT code", "energy_above_hull_meV_per_atom": 2, "magnetic_order": "antiferromagnetic"}, "notes_on_the_results": {"notes": ["Within 1.5 eV of the Fermi level the density of states, per eV and atom and averaged over about 0.1 eV, is highest (4.96) at +1.40 eV. Within 1.5 eV of the Fermi level it is lowest (0.025) at −0.85 eV."]}, "run_times": {"this_property": ["Our DFT code, r²SCAN single point with density of states (14 atoms, 7×7×7 k-mesh, 2,028-point k-mesh for the density of states, spin-polarised): 2.2 min on 16 vCPUs (Intel Xeon)."]}}